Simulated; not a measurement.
{"material": "amorphous SiO₂/largely crystalline HfO₂ with an oxide layer of 50% Ta and 50% Y, at 3.6×10¹⁴ cations/cm²", "family": "thinner and thicker dipole layers between amorphous silica and largely crystalline hafnia", "design": {"dopant": "Y", "codopant": "Ta", "share": 50, "cations": 4}, "added_cations_1e14_per_cm2": {"Ta": 1.81, "Y": 1.81}, "method": "Learned potentials made this structure. NEP89 quenched the two films, and PET-MAD relaxed them, and then, with every mass set to 25 u, melted the middle of the stack at 5000 K, held it at 3200 K for 4.5 ps, cooled it to 1400 K in 9 ps and then to 100 K, and relaxed it. r²SCAN at 500 eV (PAW, Γ point, dipole correction) then relaxed it for up to 12 steps, towards 0.12 eV/Å. Atoms tagged 0 stayed where the potentials put them, and those tagged 2 moved as one body. The undoped stacks' and crystalline oxides' values were calculated beforehand in the DFT code, with the same PAW files. A threshold shift is the vacuum step of a blank, which is the same stack with a layer of HfO₂, less this stack's. The blank's layer has as many cations as this one. What HSE06 adds to the blank is taken from a blank with eight. No cell was tested for whether bonds still join the silica to the hafnia.", "check_against_measurements": "At this dose the method failed its check. With La, Al and Y, mean shifts from the blank were 0.165 V off, where predicting no shift gives 0.166, though the three came out in the measured order. From the stack with no layer, which wasn't the check's zero, they were 0.05 V off. The measured values were interpolated or scaled from other doses, and the other elements and quantities are unchecked at this one. Measured with Ta alone, in other stacks: about +0.1 V from a cap of unknown dose (Sato et al., VLSI Symposium 2008). Measured with Y alone, in other stacks: −0.14 V for 0.1 nm of its oxide, and −0.22 V for 0.7 nm (Zheng et al., IEEE Transactions on Electron Devices, 2022).", "limits": "There is no silicon channel, gate metal or fixed charge, and the layer was put at the interface by hand. The potentials have no explicit long-range electrostatics. PET-MAD's energies favour large dipoles more than r²SCAN's do, so it probably exaggerates differences between layers. The slab's free faces can set its gap. The melt's height is fixed by an assumed volume for each oxide, which the added thickness mostly repeats.", "note": "This is one small glass. Its step scatters from glass to glass by 0.6 to 1.2 V, depending on the layer, so only the mean of many is a prediction. A state's shares are as the DFT code divides it among the atoms, and another division would give other shares.", "zero_of_the_shifts": "The blank only adds HfO₂ to HfO₂, which should shift nothing, yet its vacuum step lies 0.21 ± 0.05 V from that of the stack with no layer, for an unknown cause. So the zero of these shifts is unsure by about that much, and those from the blank were mostly more negative than the measured ones. This layer's mean shift is negative from the blank and positive from the stack with no layer, so the calculation doesn't show which way it moves a threshold.", "threshold_shift_of_all_cells_V": {"mean": -0.13, "standard_error": 0.082, "cells": 127, "mean_from_the_stack_with_no_layer": 0.084}, "r2SCAN": {"vacuum_step_hafnia_less_silica_eV": -1.436, "slab_gap_eV": 4.009, "highest_filled_state_shares": {"O": 0.95, "Si": 0.0, "Hf": 0.04, "Ta": 0.0, "Y": 0.0}, "lowest_empty_state_shares": {"O": 0.33, "Si": 0.01, "Hf": 0.07, "Ta": 0.58, "Y": 0.02}, "threshold_shift_V": -0.266, "largest_force_left_eV_per_angstrom": 0.138, "dopants": {"Ta": {"effective_coordination_number": 4.99, "oxygen_bond_angstrom": 1.947, "share_of_its_oxygens_on_Si": 0.4, "share_of_its_oxygens_on_Hf": 0.6}, "Y": {"effective_coordination_number": 4.83, "oxygen_bond_angstrom": 2.2, "share_of_its_oxygens_on_Si": 0.1, "share_of_its_oxygens_on_Hf": 0.9}}, "Si_O_Si_bridges": 45, "oxygens_on_one_Si": 6, "O_O_bonds": 0}, "structure_from_the_learned_potentials": {"cell_angstrom": [10.5, 10.5, 28.0], "elements": "O Si Si O O Si Si O O Si O O Si O O O O O Si O O O O O O O O O Si O O Si O O O Si Si O O O Si O O O Si O O Si O O Si Si Si O Si O O O O Si O O Si Si Si O Si Si O O O O O O Hf O Hf Hf O O O O Hf Hf O Hf O O O O O O Hf Hf O O Hf Hf O O Hf O O Hf Hf O O O O Hf Hf O O Hf O O Hf O O O O O Hf O O Hf O Hf O Hf O O O O Hf O O O Hf O O O O Hf Ta O O O Y O O Y O O Ta O", "tags": "011101000001011010001111010101010000000011110111101000111001010111011001112211222121221112221211221122122221111211211122121212111222221211221121111111111111", "positions_angstrom": [[0.079, 10.281, 7.72], [7.468, 2.432, 11.86], [7.116, 6.827, 12.706], [2.399, 1.047, 9.804], [1.404, 2.57, 7.516], [6.269, 3.217, 9.152], [5.028, 10.358, 7.085], [2.867, 2.865, 5.406], [10.083, 4.404, 7.74], [9.795, 4.608, 6.129], [2.537, 8.238, 8.489], [7.296, 2.559, 10.237], [1.362, 2.436, 5.895], [9.197, 9.589, 12.306], [4.365, 10.321, 10.901], [9.0, 10.304, 5.561], [7.97, 7.491, 11.474], [5.268, 10.115, 8.664], [1.043, 3.939, 8.316], [8.203, 4.44, 5.777], [8.803, 9.254, 9.576], [3.951, 5.576, 9.745], [9.942, 3.804, 14.25], [0.932, 9.231, 10.08], [4.459, 1.349, 6.781], [0.844, 0.57, 11.968], [0.972, 0.906, 5.505], [5.418, 7.732, 9.976], [0.024, 10.211, 6.083], [10.116, 5.118, 11.9], [4.045, 9.175, 6.552], [3.882, 1.344, 10.437], [6.815, 3.069, 7.56], [0.403, 8.743, 5.562], [2.076, 5.134, 7.922], [9.358, 0.05, 8.773], [3.682, 5.298, 8.143], [0.218, 3.483, 5.368], [10.279, 6.094, 5.679], [7.656, 1.917, 5.442], [5.424, 6.076, 10.295], [4.121, 5.444, 17.025], [6.421, 7.922, 13.692], [3.627, 2.124, 11.832], [0.621, 7.326, 6.302], [6.262, 4.855, 9.511], [7.874, 3.858, 12.46], [5.454, 9.386, 10.117], [6.791, 9.763, 10.968], [2.228, 7.192, 6.091], [9.886, 0.53, 12.706], [4.264, 2.882, 6.252], [7.805, 0.562, 6.306], [8.265, 0.832, 7.852], [1.05, 0.336, 10.377], [4.888, 2.309, 9.532], [5.877, 6.02, 11.889], [6.435, 10.212, 6.302], [4.238, 3.925, 7.51], [9.123, 4.662, 13.086], [4.31, 6.599, 7.39], [1.036, 6.645, 10.247], [3.308, 7.849, 7.1], [1.021, 5.222, 11.066], [1.122, 7.866, 9.195], [10.169, 1.01, 9.789], [7.058, 3.302, 5.99], [8.243, 9.039, 11.108], [2.185, 5.153, 12.158], [5.545, 3.432, 5.373], [0.199, 7.421, 7.886], [6.123, 1.97, 12.667], [1.962, 9.147, 16.96], [1.659, 7.008, 18.179], [4.177, 3.741, 21.106], [0.295, 3.744, 22.581], [5.829, 8.922, 18.507], [8.339, 7.197, 17.425], [5.593, 5.496, 20.623], [3.063, 5.491, 20.818], [2.737, 0.24, 22.629], [7.004, 7.242, 18.941], [6.841, 1.99, 22.207], [0.45, 5.467, 18.545], [8.314, 5.491, 20.818], [6.842, 8.989, 22.207], [1.698, 3.814, 18.4], [9.704, 5.66, 17.016], [2.283, 1.992, 14.081], [7.986, 7.239, 22.63], [5.546, 3.744, 22.578], [5.59, 1.994, 20.621], [3.232, 3.623, 17.108], [1.592, 8.988, 22.208], [9.717, 0.334, 18.849], [7.054, 5.647, 16.929], [1.592, 5.49, 22.209], [4.178, 7.241, 21.108], [9.868, 2.013, 16.708], [9.738, 7.274, 19.021], [1.592, 1.99, 22.206], [0.296, 0.244, 22.58], [10.258, 0.977, 14.231], [9.429, 3.741, 21.106], [9.428, 7.242, 21.107], [0.295, 7.245, 22.583], [0.341, 1.995, 20.623], [6.873, 3.789, 18.737], [1.737, 0.316, 18.817], [6.026, 9.328, 15.044], [3.235, 7.448, 16.948], [3.064, 8.99, 20.818], [4.397, 1.939, 17.06], [5.713, 5.482, 18.471], [7.987, 0.24, 22.629], [9.708, 3.675, 18.947], [8.402, 0.375, 16.949], [4.394, 3.716, 18.935], [2.736, 7.238, 22.631], [3.063, 1.992, 20.817], [7.582, 10.432, 15.19], [8.314, 8.991, 20.818], [3.161, 0.253, 17.387], [2.738, 3.74, 22.632], [4.429, 7.331, 18.827], [9.427, 0.242, 21.105], [4.457, 0.162, 18.972], [5.89, 2.011, 18.476], [6.996, 0.118, 18.454], [4.177, 0.242, 21.106], [5.545, 0.245, 22.579], [0.343, 5.495, 20.624], [8.314, 1.992, 20.817], [5.545, 7.244, 22.582], [0.499, 9.021, 18.428], [0.342, 8.994, 20.622], [9.501, 8.979, 17.069], [7.202, 2.03, 16.904], [6.842, 5.49, 22.208], [5.592, 8.994, 20.624], [4.444, 3.516, 14.499], [1.847, 1.797, 16.719], [7.988, 3.74, 22.631], [0.512, 1.979, 18.48], [4.398, 1.927, 13.552], [4.702, 0.302, 14.475], [1.028, 3.986, 9.944], [4.527, 9.18, 16.786], [8.351, 3.851, 17.096], [3.171, 7.086, 15.065], [6.877, 8.468, 16.722], [3.066, 5.227, 14.052], [8.756, 1.529, 12.156], [1.846, 4.14, 15.589], [0.798, 2.452, 15.029], [8.217, 5.971, 13.59]]}, "structure_after_r2SCAN": {"cell_angstrom": [10.5, 10.5, 28.0], "elements": "O Si Si O O Si Si O O Si O O Si O O O O O Si O O O O O O O O O Si O O Si O O O Si Si O O O Si O O O Si O O Si O O Si Si Si O Si O O O O Si O O Si Si Si O Si Si O O O O O O Hf O Hf Hf O O O O Hf Hf O Hf O O O O O O Hf Hf O O Hf Hf O O Hf O O Hf Hf O O O O Hf Hf O O Hf O O Hf O O O O O Hf O O Hf O Hf O Hf O O O O Hf O O O Hf O O O O Hf Ta O O O Y O O Y O O Ta O", "tags": "011101000001011010001111010101010000000011110111101000111001010111011001112211222121221112221211221122122221111211211122121212111222221211221121111111111111", "positions_angstrom": [[0.079, 10.281, 7.72], [7.452, 2.406, 11.787], [7.075, 6.81, 12.534], [2.37, 1.026, 9.788], [1.404, 2.57, 7.516], [6.252, 3.205, 9.113], [5.028, 10.358, 7.085], [2.867, 2.865, 5.406], [10.083, 4.404, 7.74], [9.795, 4.608, 6.129], [2.537, 8.238, 8.489], [7.269, 2.512, 10.174], [1.362, 2.436, 5.895], [9.154, 9.52, 12.262], [4.357, 10.358, 10.891], [9.0, 10.304, 5.561], [7.928, 7.422, 11.281], [5.268, 10.115, 8.664], [1.043, 3.939, 8.316], [8.203, 4.44, 5.777], [8.791, 9.241, 9.531], [3.923, 5.562, 9.741], [9.85, 3.873, 14.08], [0.912, 9.228, 10.072], [4.459, 1.349, 6.781], [0.78, 0.527, 11.97], [0.972, 0.906, 5.505], [5.374, 7.731, 9.971], [0.024, 10.211, 6.083], [10.069, 5.168, 11.755], [4.045, 9.175, 6.552], [3.873, 1.359, 10.341], [6.815, 3.069, 7.56], [0.403, 8.743, 5.562], [2.076, 5.134, 7.922], [9.358, 0.05, 8.773], [3.682, 5.298, 8.143], [0.218, 3.483, 5.368], [10.279, 6.094, 5.679], [7.656, 1.917, 5.442], [5.399, 6.066, 10.232], [4.306, 5.627, 16.419], [6.356, 7.963, 13.381], [3.678, 2.284, 11.645], [0.621, 7.326, 6.302], [6.244, 4.851, 9.464], [7.841, 3.871, 12.304], [5.427, 9.389, 10.112], [6.775, 9.744, 10.948], [2.228, 7.192, 6.091], [9.816, 0.471, 12.702], [4.264, 2.882, 6.252], [7.805, 0.562, 6.306], [8.265, 0.832, 7.852], [1.023, 0.328, 10.382], [4.88, 2.279, 9.412], [5.798, 5.958, 11.835], [6.435, 10.212, 6.302], [4.238, 3.925, 7.51], [9.065, 4.711, 12.909], [4.31, 6.599, 7.39], [1.05, 6.651, 10.206], [3.308, 7.849, 7.1], [1.003, 5.23, 10.992], [1.117, 7.879, 9.178], [10.155, 1.016, 9.785], [7.058, 3.302, 5.99], [8.22, 8.997, 11.041], [2.169, 5.15, 12.066], [5.545, 3.432, 5.373], [0.199, 7.421, 7.886], [6.11, 1.985, 12.602], [2.142, 9.331, 16.449], [1.863, 7.181, 17.676], [4.403, 3.925, 20.544], [0.521, 3.928, 22.019], [6.087, 9.095, 17.984], [8.546, 7.377, 16.86], [5.818, 5.68, 20.062], [3.288, 5.675, 20.256], [2.963, 0.424, 22.067], [7.248, 7.407, 18.406], [7.066, 2.174, 21.645], [0.654, 5.636, 17.992], [8.54, 5.675, 20.257], [7.067, 9.174, 21.645], [1.924, 4.016, 17.855], [9.923, 5.866, 16.451], [2.269, 2.017, 13.702], [8.212, 7.424, 22.069], [5.772, 3.928, 22.017], [5.816, 2.178, 20.059], [3.507, 3.769, 16.586], [1.818, 9.173, 21.646], [9.96, 0.513, 18.278], [7.245, 5.822, 16.378], [1.817, 5.674, 21.647], [4.404, 7.425, 20.546], [10.136, 2.293, 16.288], [9.944, 7.478, 18.454], [1.817, 2.174, 21.645], [0.521, 0.428, 22.018], [10.153, 0.929, 14.237], [9.654, 3.925, 20.545], [9.653, 7.427, 20.545], [0.521, 7.43, 22.021], [0.566, 2.179, 20.061], [7.086, 3.942, 18.152], [1.989, 0.495, 18.312], [6.032, 9.439, 14.64], [3.417, 7.626, 16.492], [3.29, 9.174, 20.257], [4.66, 2.077, 16.582], [5.932, 5.651, 17.911], [8.213, 0.424, 22.068], [9.924, 3.887, 18.413], [8.702, 0.593, 16.169], [4.607, 3.928, 18.366], [2.962, 7.422, 22.069], [3.289, 2.177, 20.256], [7.567, 10.57, 14.626], [8.539, 9.176, 20.257], [3.388, 0.41, 16.863], [2.963, 3.924, 22.07], [4.66, 7.469, 18.296], [9.653, 0.426, 20.544], [4.721, 0.327, 18.436], [6.194, 2.123, 17.905], [7.256, 0.256, 17.757], [4.402, 0.426, 20.544], [5.771, 0.429, 22.018], [0.568, 5.68, 20.062], [8.539, 2.176, 20.255], [5.77, 7.428, 22.02], [0.663, 9.232, 17.872], [0.568, 9.178, 20.061], [9.664, 9.167, 16.48], [7.48, 2.211, 16.29], [7.068, 5.674, 21.646], [5.818, 9.178, 20.062], [4.388, 3.576, 14.4], [2.098, 1.994, 16.261], [8.213, 3.924, 22.069], [0.78, 2.172, 18.007], [4.335, 2.001, 13.393], [4.524, 0.366, 14.295], [1.027, 3.958, 9.932], [4.71, 9.308, 16.36], [8.57, 4.06, 16.51], [3.344, 7.378, 14.585], [7.01, 8.539, 16.157], [3.349, 5.485, 13.723], [8.723, 1.49, 12.101], [1.902, 4.308, 15.116], [0.912, 2.689, 14.716], [8.167, 5.998, 13.444]]}, "run_times": ["melt and quench of 2 cells with the learned potential PET-MAD, 64 runs (156 atoms): 2,221 to 5,518 s each on 4 vCPUs (AMD EPYC, Intel Xeon).", "r²SCAN relaxation, 127 runs (156 atoms): 96 to 543 s each on 16 vCPUs (AMD EPYC, Intel Xeon).", "HSE06 single point, 4 runs (156 atoms): 345 to 803 s each on 16 vCPUs (AMD EPYC, Intel Xeon)."]}